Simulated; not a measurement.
{"title": "PH₂C(CH₃)₃(g) → PHC(CH₃)₃* + H*, at a threefold atom at the trench's edge and the dimer atom that it bears (bare Ga and bare As) on GaAs(001)-β2(2×4)", "sort": "dissociative adsorption", "process": "epitaxy on GaAs from the vapour, or its doping, pretreatment or contamination", "equation": "PH₂C(CH₃)₃(g) → PHC(CH₃)₃* + H*", "surface": "GaAs(001)-β2(2×4): two As dimers on top and one in a trench. It is clean. The site is a threefold atom at the trench's edge and the dimer atom that it bears (Ga and As), which are bare. In the equation, * marks a group on the surface.", "molecules": ["tert-butylphosphine"], "series": [{"series": "dissociative adsorption, as the reaction changes (crystal: GaAs; face: (001)-β2(2×4); cover of the other sites: none; at a threefold atom at the trench's edge and the dimer atom that it bears (bare Ga and bare As))", "what_changes": "the reaction", "here": "PH₂C(CH₃)₃(g) → PHC(CH₃)₃* + H*"}, {"series": "dissociative adsorption, as the site changes (reaction: PH₂C(CH₃)₃(g) → PHC(CH₃)₃* + H*; crystal: GaAs; face: (001)-β2(2×4); cover of the other sites: none)", "what_changes": "the site", "here": "at a threefold atom at the trench's edge and the dimer atom that it bears (bare Ga and bare As)"}, {"series": "dissociative adsorption, as the crystal changes (reaction: PH₂C(CH₃)₃(g) → PHC(CH₃)₃* + H*; face: (001)-β2(2×4); cover of the other sites: none; site: a threefold atom at the trench's edge and the dimer atom that it bears)", "what_changes": "the crystal", "here": "GaAs, at a threefold atom at the trench's edge and the dimer atom that it bears (bare Ga and bare As)"}], "method": {"slab": "The slab has 7 atomic layers, and was built at the bulk's r²SCAN+rVV10 lattice constants. Its lowest two layers are held, as is the underside's ending of H on three dangling bonds in four. The top's reconstruction and cover were chosen, and weren't tested against others. For this record DFT relaxed all but the 56 held atoms of the slab's 124 (Ga₄₄As₅₆H₂₄), in a periodic cell of 15.97 by 15.97 Å at 90° (2.55 nm²) that is 25 Å high.", "dft": "Plane-wave PAW DFT in our DFT code, with a cutoff of 510 eV (around which the plane waves fade out), the single k-point (0.25, 0.25), Gaussian smearing of 0.02 eV and a dipole correction. Each gas is one molecule in a box, at the same cutoff. Structures were converged on r²SCAN+rVV10's own forces, to 0.03 eV/Å unless a doubt says otherwise, by our optimiser, in which a learned potential only chooses the next point. Each energy is then a single point with a search for lower electronic states, magnetic ones included. The values in HSE06-D3(BJ), rev-vdW-DF2, RPBE and ωB97M-V are such single points on r²SCAN+rVV10's structures, and not those methods' own minima or saddles. RPBE has no dispersion term, so can put a state that dispersion binds, as it does a large adsorbed molecule, far too high.", "search": "Paths were searched with the potential PET-MAD (PET-MAD-S 1.6, learned from r²SCAN without spin), with D3(BJ) added. From 2 choices of reacting atoms it relaxed 112 poses with the bonds half made, tried to climb from 16 of them to saddles, and drove the bonds from 10 other starts, and found 23 paths, repeats included. The choices were of these sorts: PHC(CH₃)₃ goes to the Ga atom and H to the As atom; PHC(CH₃)₃ goes to the As atom and H to the Ga atom. 3 of the lowest paths were then tried in DFT. The record gives one that runs downhill from the gas if there is one, and otherwise the lowest, preferring those without side reactions. Each saddle has a negative curvature in DFT, and was followed down on both sides. A lower path, or another reaction altogether, may exist. Any barrier between the gas and the path's start wasn't searched for in DFT.", "zero_point_terms": "They are harmonic, from the vibrations of 10 atoms at and around the reacting bonds, with all the others held. Each is for r²SCAN+rVV10's own states, and needn't suit a method whose value is between others. None is given for a value whose free molecule isn't wholly among those atoms.", "warnings": "The optimiser's points go through the program's interface for dynamics, which can warn of a trajectory's energy whenever the search jumps to an unrelated structure. A real change of electronic state at a given structure shows against its single point, and is then listed as a doubt."}, "known_errors": ["This sort of step missed our check against measurements. Against 3 measured activation energies of hydrides' and HCl's sticking on Si(001) and Ge(001), with zero-point terms added and the lowest of our mechanisms for each, r²SCAN+rVV10 was off by 0.33 eV on average (98% of their mean size), and too low in each. On the same structures the error was 0.26 eV (77%) in HSE06-D3(BJ), 0.21 eV (62%) in rev-vdW-DF2, 0.19 eV (57%) in RPBE. An apparent activation energy of sticking is only a rough measure of the saddle's energy from the gas.", "In 94 random steps of this kind, a second search with two to four times the tries found a path more than 0.1 eV lower, or one with no barrier, in 6, where barriers averaged 1.0 eV. Six slower ones hadn't ended, and neither search can find a mechanism that wasn't among its routes.", "On our structures, mostly of non-metals, VASP's single points repeated 133 of r²SCAN+rVV10's barriers to 0.008 eV on average (1% of their mean size), and 159 reaction energies to 0.012 eV (1%). A finer k-mesh moved such values by under 0.01 eV on average (under 1%), and by 0.17 eV at most.", "Energies are electronic ones, extrapolated to no smearing, with no zero-point, thermal or entropy terms and no spin–orbit coupling. They hold for this slab and coverage, and the slab's size wasn't varied for this case."], "reacting_bonds": {"site_and_mechanism": "PHC(CH₃)₃ goes to the Ga atom and H to the As atom", "bonds_to_form": ["P125–Ga14", "H139–As4"], "bonds_to_break": ["P125–H139"]}, "outcome": "One saddle was found on the path.", "values": [{"quantity": "barrier", "definition": "The energy of the saddle less that of the adsorbed complex. The path itself starts 0.24 eV above the latter, and no barrier between those two was calculated.", "eV": {"r²SCAN+rVV10": 1.32, "HSE06-D3(BJ)": 1.39, "rev-vdW-DF2": 1.26, "RPBE": 1.17, "ωB97M-V": 1.63}, "agreement": "The slab's 4 methods with dispersion span 0.37 eV, or 28% of r²SCAN+rVV10's value.", "zero_point_term_to_add_eV": {"r²SCAN+rVV10": -0.12}}, {"quantity": "saddle's energy from the gas", "definition": "The energy of the saddle less that of the reactants apart. It's negative where the saddle lies below the gas's level.", "eV": {"r²SCAN+rVV10": -0.05, "HSE06-D3(BJ)": -0.21, "rev-vdW-DF2": 0.12, "RPBE": 0.89, "ωB97M-V": 0.24}, "agreement": "The slab's 4 methods with dispersion disagree on the sign, and span 0.45 eV. RPBE, without dispersion, has the opposite sign to r²SCAN+rVV10."}, {"quantity": "reverse barrier", "definition": "The energy of the saddle less that of the path's end.", "eV": {"r²SCAN+rVV10": 0.64, "HSE06-D3(BJ)": 0.72, "rev-vdW-DF2": 0.61, "RPBE": 0.51, "ωB97M-V": 1.03}, "agreement": "The slab's 4 methods with dispersion span 0.42 eV, or 66% of r²SCAN+rVV10's value.", "zero_point_term_to_add_eV": {"r²SCAN+rVV10": -0.07}}, {"quantity": "adsorption energy", "definition": "The energy of the adsorbed complex less that of the reactants apart. It's negative where the gas binds, before it reacts. Only places near the reacting sites were searched.", "eV": {"r²SCAN+rVV10": -1.38, "HSE06-D3(BJ)": -1.6, "rev-vdW-DF2": -1.14, "RPBE": -0.29, "ωB97M-V": -1.39}, "agreement": "The slab's 4 methods with dispersion agree on the sign, and span 0.46 eV, or 33% of r²SCAN+rVV10's value. RPBE, without dispersion, has the same sign as r²SCAN+rVV10."}, {"quantity": "reaction energy", "definition": "The energy of the path's end less that of the reactants apart. It's negative where the step releases energy. The product is the minimum in which this path ends, and may not be the lowest.", "eV": {"r²SCAN+rVV10": -0.7, "HSE06-D3(BJ)": -0.93, "rev-vdW-DF2": -0.49, "RPBE": 0.37, "ωB97M-V": -0.79}, "agreement": "The slab's 4 methods with dispersion agree on the sign, and span 0.44 eV, or 63% of r²SCAN+rVV10's value. RPBE, without dispersion, has the opposite sign to r²SCAN+rVV10."}, {"quantity": "reaction energy to the lowest product found", "definition": "The same equation's energy, to the lowest product of a separate search over sites and conformers, which a learned potential proposed and DFT relaxed. No path to that product was calculated. This case's series take this value. Its route or site, before it relaxed: PHC(CH₃)₃ goes to the Ga atom and H to the As atom. In it As4 is bonded to H139, As6, Ga13 and Ga14; Ga14 is bonded to P125, As31, As27 and As4; P125 is bonded to H140, C126 and Ga14; H139 is bonded to As4.", "eV": {"r²SCAN+rVV10": -0.93, "HSE06-D3(BJ)": -1.17, "rev-vdW-DF2": -0.71, "RPBE": 0.15, "ωB97M-V": -1.03}, "agreement": "The slab's 4 methods with dispersion agree on the sign, and span 0.46 eV, or 49% of r²SCAN+rVV10's value. RPBE, without dispersion, has the opposite sign to r²SCAN+rVV10."}], "rate_constants": {"about": "log₁₀ of rates in s⁻¹ over one saddle at one site, by harmonic transition-state theory. Each takes its method's energies, and r²SCAN+rVV10's quantum vibrations of the atoms that the zero-point terms cover, with those under 50 cm⁻¹ raised to that. The spread is that of the methods with dispersion. It isn't the whole error, since tunnelling, other paths, anharmonic motion and the other atoms' entropy are left out. None is given where a barrier is too low for the theory, or from a molecule that the method binds by under 3kT. They haven't been checked against measurements, and aren't rates of growth or etching.", "tables": [{"of": "From the adsorbed complex over the saddle. The molecule can desorb instead, so this doesn't rank gases by how readily they react.", "rates": [{"celsius": 400, "log10_per_second": {"r²SCAN+rVV10": 3.7, "HSE06-D3(BJ)": 3.2, "rev-vdW-DF2": 4.1, "RPBE": 4.8, "ωB97M-V": 1.4}, "spread_in_decades": 2.7}, {"celsius": 550, "log10_per_second": {"r²SCAN+rVV10": 5.4, "HSE06-D3(BJ)": 5.0, "rev-vdW-DF2": 5.8, "RPBE": 6.3, "ωB97M-V": 3.5}, "spread_in_decades": 2.3}, {"celsius": 700, "log10_per_second": {"r²SCAN+rVV10": 6.6, "HSE06-D3(BJ)": 6.2, "rev-vdW-DF2": 6.9, "RPBE": 7.3, "ωB97M-V": 5.0}, "spread_in_decades": 1.9}]}, {"of": "Backwards from the path's end over the saddle.", "rates": [{"celsius": 400, "log10_per_second": {"r²SCAN+rVV10": 8.4, "HSE06-D3(BJ)": 7.8, "rev-vdW-DF2": 8.6, "RPBE": 9.4, "ωB97M-V": 5.5}, "spread_in_decades": 3.1}, {"celsius": 550, "log10_per_second": {"r²SCAN+rVV10": 9.2, "HSE06-D3(BJ)": 8.8, "rev-vdW-DF2": 9.4, "RPBE": 10.0, "ωB97M-V": 6.9}, "spread_in_decades": 2.5}, {"celsius": 700, "log10_per_second": {"r²SCAN+rVV10": 9.8, "HSE06-D3(BJ)": 9.4, "rev-vdW-DF2": 9.9, "RPBE": 10.5, "ωB97M-V": 7.8}, "spread_in_decades": 2.1}]}]}, "states": {"about": "All of these are r²SCAN+rVV10's, unless a key names another method. An atom's number is its place in the cell, and a bonded neighbour is any atom within about 1.3 times the sum of the covalent radii, which at a saddle can be a mere contact. Energies count from the surface before the step, with any arriving gas far away. An imaginary wavenumber is from DFT's curvature along a direction that the optimiser's model gave, so its size is a lower limit. Stiff vibrations are the harmonic ones above 1300 cm⁻¹, of the atoms around the reacting bonds alone. Bader's charges are left out where their basins were doubtful, and on a slab with covalent bonds between like atoms, where their signs can mislead. Löwdin's are on another scale, and are too positive by the electrons that their orbitals miss, as their mean shows. A slab's gap and edges are those of the whole thin slab at its k-points, surface states and underside included, so they aren't the material's own. Those points omit Γ, so they can overstate even the slab's gap, and serve only to compare states. Where a molecule has no bound empty level, its LUMO is a state of its box. The dipole is the whole cell's, and is positive where its positive end is on top.", "in_order": [{"state": "the surface before the step", "is": "a minimum", "bonded_neighbours_Å": {"As4": "Ga14 2.39, Ga13 2.52, As6 2.51", "Ga14": "As4 2.39, As31 2.41, As27 2.46"}, "loewdin_charges_e": {"As4": -0.03, "Ga14": 0.23, "mean of all atoms": 0.03}, "gap_eV": {"r²SCAN+rVV10": 1.57, "HSE06-D3(BJ)": 2.01}, "band_edges_from_the_vacuum_eV": {"r²SCAN+rVV10": {"highest_filled": -5.35, "lowest_empty": -3.77}, "HSE06-D3(BJ)": {"highest_filled": -5.56, "lowest_empty": -3.55}}, "dipole_e_Å": -0.84}, {"state": "the arriving gas", "is": "a molecule of PC₄H₁₁", "lengths_Å": {"P125–H139": 1.42}, "stiff_vibrations_per_cm": [2367, 2375], "bonded_neighbours_Å": {"P125": "H140 1.42, H139 1.42, C126 1.88", "H139": "P125 1.42"}, "loewdin_charges_e": {"P125": 0.2, "H139": 0.01, "mean of all atoms": 0.03}, "homo_lumo_gap_eV": {"r²SCAN+rVV10": 5.8, "HSE06-D3(BJ)": 6.06}}, {"state": "the adsorbed complex", "is": "a minimum off the path, the lowest that was found with the gas whole, which may lie at another site", "energy_eV": -1.38, "lengths_Å": {"P125–H139": 1.41, "P125–Ga14": 2.45, "P125–As27": 3.71}, "stiff_vibrations_per_cm": [2409, 2442], "bonded_neighbours_Å": {"Ga14": "As4 2.43, As31 2.44, As27 2.50, P125 2.45", "As27": "Ga11 2.45, Ga43 2.45, Ga14 2.50, Ga44 2.57", "P125": "H139 1.41, H140 1.41, C126 1.85, Ga14 2.45", "H139": "P125 1.41"}, "loewdin_charges_e": {"Ga14": 0.05, "As27": -0.06, "P125": 0.53, "H139": 0.05, "mean of all atoms": 0.03}, "gap_eV": {"r²SCAN+rVV10": 1.6, "HSE06-D3(BJ)": 2.03}, "dipole_e_Å": -0.33}, {"state": "the path's start", "is": "a minimum", "energy_eV": -1.13, "lengths_Å": {"P125–Ga14": 2.51, "H139–As4": 3.17, "P125–H139": 1.41}}, {"state": "the saddle", "is": "a saddle", "energy_eV": -0.05, "lengths_Å": {"P125–Ga14": 2.36, "H139–As4": 1.77, "P125–H139": 1.79}, "angles_deg": {"H139–P125–Ga14": 79, "P125–H139–As4": 122}, "imaginary_wavenumber_per_cm": 728, "stiff_vibrations_per_cm": [2392], "bonded_neighbours_Å": {"As4": "H139 1.77, As6 2.48, Ga14 2.49, Ga13 2.51", "Ga14": "P125 2.36, As31 2.43, As27 2.48, As4 2.49", "P125": "H140 1.42, H139 1.79, C126 1.88, Ga14 2.36", "H139": "As4 1.77, P125 1.79"}, "loewdin_charges_e": {"As4": 0.0, "Ga14": 0.07, "P125": 0.25, "H139": 0.07, "mean of all atoms": 0.03}, "gap_eV": {"r²SCAN+rVV10": 1.57, "HSE06-D3(BJ)": 2.01}, "dipole_e_Å": -0.48}, {"state": "the path's end", "is": "a minimum", "energy_eV": -0.7, "lengths_Å": {"P125–Ga14": 2.34, "H139–As4": 1.51, "P125–H139": 3.39}, "stiff_vibrations_per_cm": [2201, 2341], "bonded_neighbours_Å": {"As4": "H139 1.51, Ga13 2.48, Ga14 2.52, As6 2.48", "Ga14": "P125 2.34, As31 2.49, As27 2.52, As4 2.52", "P125": "H140 1.43, C126 1.88, Ga14 2.34", "H139": "As4 1.51"}, "loewdin_charges_e": {"As4": 0.16, "Ga14": 0.09, "P125": 0.12, "H139": 0.05, "mean of all atoms": 0.03}, "gap_eV": {"r²SCAN+rVV10": 1.55, "HSE06-D3(BJ)": 1.99}, "dipole_e_Å": -0.63}]}, "structures": {"about": "Positions in Å of the reacting groups and the atoms that hold them, with the vacuum along +z. The slab is periodic in its plane, so two bonded atoms may be printed a cell apart. The minima and saddles are r²SCAN+rVV10's.", "the path's start": "As4 7.98 6.71 15.59; As6 8.01 9.22 15.62; Ga13 6.07 6.20 14.10; Ga14 9.77 6.16 14.02; As27 10.10 4.01 12.80; As31 10.13 7.98 12.44; P125 11.59 6.59 15.70; C126 13.09 5.64 16.26; C127 12.69 4.17 16.30; H128 13.54 3.58 16.66; H129 11.85 4.00 16.99; H130 12.42 3.79 15.31; C131 14.22 5.89 15.26; H132 15.06 5.24 15.51; H133 13.92 5.66 14.24; H134 14.56 6.93 15.30; C135 13.49 6.13 17.65; H136 14.39 5.60 17.96; H137 13.72 7.20 17.65; H138 12.71 5.94 18.39; H139 10.86 6.72 16.90; H140 12.06 7.92 15.58", "the saddle": "As4 7.95 6.82 15.38; As6 8.00 9.29 15.61; Ga13 5.91 6.16 14.08; Ga14 9.90 6.12 14.02; As27 10.07 3.99 12.76; As31 10.17 7.97 12.46; P125 10.85 6.04 16.18; C126 12.55 5.34 16.58; C127 12.47 3.83 16.37; H128 13.44 3.38 16.59; H129 11.72 3.37 17.01; H130 12.24 3.59 15.33; C131 13.59 5.97 15.65; H132 14.57 5.55 15.87; H133 13.36 5.77 14.60; H134 13.64 7.05 15.79; C135 12.87 5.66 18.04; H136 13.84 5.24 18.30; H137 12.91 6.74 18.22; H138 12.13 5.23 18.72; H139 9.11 6.21 16.56; H140 11.07 7.43 16.36", "the path's end": "As4 7.96 6.85 15.20; As6 7.98 9.30 15.59; Ga13 5.88 6.18 14.03; Ga14 10.15 6.10 14.22; As27 10.10 4.01 12.82; As31 10.17 7.92 12.51; P125 11.28 6.27 16.26; C126 12.95 5.41 16.23; C127 12.68 3.91 16.13; H128 13.62 3.35 16.19; H129 12.03 3.58 16.95; H130 12.21 3.65 15.18; C131 13.85 5.90 15.10; H132 14.80 5.35 15.10; H133 13.39 5.75 14.12; H134 14.07 6.96 15.20; C135 13.62 5.72 17.57; H136 14.59 5.22 17.62; H137 13.80 6.80 17.69; H138 13.01 5.38 18.41; H139 7.92 6.42 16.64; H140 11.72 7.60 16.00"}, "run_times": ["relaxations with the learned potential PET-MAD and D3(BJ) (124 atoms): 31 s on 8 vCPUs (AMD EPYC).", "search for the step's paths with the learned potential PET-MAD and D3(BJ) (140 atoms): 4,042 s on 16 vCPUs (AMD EPYC).", "r²SCAN+rVV10 relaxation in our DFT code, with the learned potential PET-MAD choosing the steps, 7 runs (124 to 140 atoms): 70 to 352 s each on 16 vCPUs (AMD EPYC, Intel Xeon).", "r²SCAN+rVV10 single point in our DFT code, with a search for lower electronic states, 10 runs (124 to 140 atoms): 188 to 646 s each on 16 vCPUs (AMD EPYC, AMD EPYC 9755, Intel Xeon).", "r²SCAN+rVV10 relaxation of a molecule in our DFT code, with the learned potential PET-MAD choosing the steps (16 atoms): 19 s on 8 vCPUs (AMD EPYC).", "r²SCAN+rVV10 single point of a molecule in our DFT code, with a search for lower electronic states (16 atoms): 26 s on 8 vCPUs (AMD EPYC).", "r²SCAN+rVV10 search for saddles and their ends in our DFT code, with the learned potential PET-MAD choosing the steps (140 atoms): 2,261 s on 16 vCPUs (AMD EPYC).", "search for the lowest product with the learned potential PET-MAD and D3(BJ) (140 atoms): 518 s on 16 vCPUs (AMD EPYC).", "rev-vdW-DF2 single point in our DFT code, with a search for lower electronic states, 2 runs (124 to 140 atoms): 120 to 294 s each on 16 vCPUs (AMD EPYC).", "RPBE single point in our DFT code, with a search for lower electronic states, 2 runs (124 to 140 atoms): 113 to 161 s each on 16 vCPUs (AMD EPYC).", "HSE06-D3(BJ) single point in our DFT code, with a search for lower electronic states (140 atoms): 48 s on one H100.", "ωB97M-V single point in our DFT code, with a search for lower electronic states, 2 runs (124 to 140 atoms): 102 to 108 s each on one H100.", "rev-vdW-DF2 single point of a molecule in our DFT code, with a search for lower electronic states (16 atoms): 16 s on 8 vCPUs (AMD EPYC).", "RPBE single point of a molecule in our DFT code, with a search for lower electronic states (16 atoms): 11 s on 8 vCPUs (AMD EPYC).", "HSE06-D3(BJ) single point of a molecule in our DFT code, with a search for lower electronic states (16 atoms): 23 s on 8 vCPUs (AMD EPYC).", "ωB97M-V single point of a molecule in our DFT code, with a search for lower electronic states (16 atoms): 53 s on 8 vCPUs (AMD EPYC).", "HSE06-D3(BJ) single point in our DFT code, with a search for lower electronic states (124 atoms): 36 s on one H200.", "rev-vdW-DF2 single points on 3 structures in our DFT code, with a search for lower electronic states (140 atoms): 859 s on 16 vCPUs (Intel Xeon 6975P-C).", "RPBE single points on 3 structures in our DFT code, with a search for lower electronic states (140 atoms): 877 s on 16 vCPUs (Intel Xeon).", "a run of our DFT code that needed more memory, 2 runs (140 atoms): 526 to 1,888 s each on 16 vCPUs (AMD EPYC, Intel Xeon 6975P-C).", "HSE06-D3(BJ) single points on 3 structures in our DFT code, with a search for lower electronic states (140 atoms): 5,595 s on 32 vCPUs (AMD EPYC 9755).", "ωB97M-V single points on 3 structures in our DFT code, with a search for lower electronic states (140 atoms): 6,964 s on 32 vCPUs (AMD EPYC).", "r²SCAN+rVV10 force constants by finite differences in our DFT code, 4 runs (124 to 140 atoms): 1,852 to 4,490 s each on 16 vCPUs (AMD EPYC, AMD EPYC 9755, Intel Xeon).", "r²SCAN+rVV10 force constants by finite differences in our DFT code (16 atoms): 73 s on 8 vCPUs (AMD EPYC)."]}